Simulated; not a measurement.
{"formula": "K2CdPH", "space_group": "P2_1/m", "property": "refractive index and optical absorption", "method": {"name": "r²SCAN by independent particles, moved to HSE06's gap, without excitons, local fields, phonons or spin–orbit coupling", "program": "dft", "known_error": "In our tests on 54 crystals with direct gaps over 1.2 eV, it missed the refractive index measured below the gap by 3% on average, while Abbe numbers were about a quarter too high, and absorption near the edge was often only half the measured."}, "notes": ["The onsets share the error of HSE06's gap. In our tests on 150 semiconductors to which it gave 1 to 4 eV, HSE06 missed the measured gap by 0.3 eV on average, and was up to about 1 eV too narrow in ionic ones.", "Coordinates of k are in the reciprocal axes of the conventional cell.", "The remaining notes are on the crystal's structure and ground state.", "The gap in r²SCAN is typically 20 to 30% too narrow, by our tests."], "caution": "Some of these results are doubtful; see the notes after them.", "structure": {"cell": {"a": 7.228, "b": 4.438, "c": 7.92, "beta": 107.62}, "sites": [["K", "2e", 0.1075, 0.25, 0.368], ["K", "2e", 0.2686, 0.25, 0.9543], ["Cd", "2e", 0.5612, 0.25, 0.6622], ["P", "2e", 0.6353, 0.25, 0.3341], ["H", "2e", 0.8217, 0.25, 0.8355]], "relaxed_in": "r²SCAN", "starting_structure": "a calculated one from the Alexandria database"}, "values": {"refractive_index_at_long_wavelengths": 2.35, "electronic_permittivity": 5.51, "refractive_index_at_589_nm": 2.67, "refractive_index_at_589_nm_by_polarisation": {"at 52° from a": 2.42, "at 34° from c": 2.65, "along b": 2.9}, "birefringence_at_long_wavelengths": 0.243, "birefringence_at_589_nm": 0.483, "abbe_number": null, "onset_of_direct_absorption_at_1_per_μm_eV": 2.3, "onset_above_band_gap_eV": 0.24, "onset_of_direct_absorption_at_10_per_μm_eV": 2.89, "direct_absorption_at_589_nm_per_μm": 0.037, "efficiency_of_an_ideal_solar_cell_0.5_μm_thick_by_direct_absorption_percent": 15.7}, "ground_state": {"method": "r²SCAN", "program": "dft", "energy_above_hull_meV_per_atom": 2, "magnetic_order": "none"}, "notes_on_the_results": {"notes": ["Every transition is moved up by 0.39 eV, which makes the least direct gap 2.10 eV, as in HSE06. The band gap in HSE06 is 2.06 eV, and without phonons nothing is absorbed between the two.", "The transition across r²SCAN's least direct gap, at the zone-boundary point k = (0.5, 0, 0), is forbidden or nearly so: its Kane energy 2|p|²/m is under 0.01 eV. The first transition at that point whose mean Kane energy is 1 eV or more lies 0.88 eV higher.", "Some polarisation reaches 1 per μm at 2.17 eV, and at 2.84 eV all of them do, a spread of 0.67 eV. The first polarisation lies along b and the last at 49° from a, 90° apart.", "Up to 9 eV, the mean ε₂, smoothed by 0.1 eV, has peaks of 7.3 at 3.6 eV and 9.2 at 5.1 eV.", "Light of 589 nm lies above the direct gap, so the index there is the real part of a complex one, which we haven't tested and which can change fast with the wavelength. The mean index rises by 0.3508 from 656 to 486 nm, for an Abbe number of 4.8, which doesn't count, since the crystal absorbs at or near those wavelengths.", "Sunlight (AM1.5G) offers 13.3 mA/cm² above the band gap of 2.06 eV, of which a film 500 nm thick on a mirror, with no reflection at its front, absorbs 9.7. With only the radiative loss of a perfect absorber with that gap, a film's efficiency would be 15.7%."]}, "run_times": {"this_property": ["HSE06 single point with band energies (10 atoms, 50 k-points, bands at 6 k-points): 27 s on 16 vCPUs (Intel Xeon).", "r²SCAN single point with independent-particle optics (10 atoms, 80 k-points, 89 bands, k·p interpolation between the k-points): 61 s on 4 vCPUs (Intel Xeon).", "r²SCAN single point with independent-particle optics (10 atoms, 80 k-points, 1 k-point for the optics, 18 empty bands): 25 s on 4 vCPUs (Intel Xeon).", "Together these used 13 vCPU-minutes."]}}